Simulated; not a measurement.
{"material": "amorphous Al₀.₉Sn₀.₁O₁.₅₅ on GaN", "family": "amorphous insulators on GaN and silicon carbide", "design": {"channel": "GaN", "host": "Al", "guest": "Sn", "share": 0.1, "nitrogen": 0}, "what": "one periodic stack of amorphous Al₀.₉Sn₀.₁O₁.₅₅ and GaN(0001), with two interfaces", "formula": "Al46Ga120Sn5H18N120O88", "method": "Quenched from the melt with the learned potential PET-MAD, and partly relaxed in r²SCAN with the channel's inner planes held. The barriers use this stack's line-up, HSE06 edges for the channel, and dielectric-dependent PBE0 edges for the vibrating glass. The channel is two mirrored halves, whose backs are capped with hydrogen and face each other across a gap.", "check_against_measurements": {"summary": "Barriers for holes were compared with 18 photoemission values from three groups, mostly of simple oxides on GaN. A change of insulator within one group's values was 0.63 eV off, against 1.03 eV for predicting no change, but among the metal oxides alone it was hardly better than predicting no change. Barriers for electrons failed the same check (1.6 eV off, no better than no change), and oxynitrides, the interface's own dipole and the other properties are unchecked.", "properties": {"barrier for holes": {"bar": "missed, with an error in a change of 0.63 eV, where 0.5 was allowed and predicting no change gives 1.03", "least_change_taken_as_resolved": "0.65 eV"}}, "failed": {"barrier for electrons": "an error in a change of 1.63 eV, against a bar of 0.50 and 1.60 for predicting no change"}}, "known_limit": "Against 12 measured cases on GaN and SiC, ten of this method's conduction edges were within about 0.8 eV, as often high as low. MgO's was about 3 eV too low, and that of an oxide of Al and Ti 1.5 eV too high. So a change in the barrier for electrons between insulators was no better than predicting none.", "caveats": ["By our own rule, a cell is partly crystallised if its cations' strongest Bragg peak is over half a perfect crystal's. Glassy ones have 0.15 to 0.4 of it, and some lie between.", "The hybrid's gaps of these glasses can miss those of real films by about 2 eV either way. Silica's is 9.9 eV against a measured 8.9 (Afanas'ev and Stesmans, 2000), and MgO's barriers on GaN are 2.3 eV for holes and 0.1 for electrons, against a measured 1.2 and 2.8 (Supardan and colleagues, 2019)."], "against_photoemission": "This very pair wasn't compared. In the check's Al₂O₃ on GaN, the insulator's conduction edge over the channel's valence edge is 0.13 eV above the median of 3 series of measurements (whose values span 0.8 eV), and the barrier for holes is within 0.1 eV of the median of 2 series of measurements (whose values span 0.8 eV). This design may miss by another amount.", "quench_ps": 13.8, "partly_crystallised": false, "strongest_bragg_peak_of_the_cations": 0.164, "barriers_ev": {"electrons": 1.12, "holes": 1.757}, "r2scan_gap_at_one_k_point_ev": 2.013, "largest_force_left_ev_angstrom": 0.482, "structure_from_learned_potential": {"lattice_angstrom": [[9.567, 5.524, 0.0], [-9.567, 5.524, 0.0], [0.0, 0.0, 45.884]], "sites_fractional": [["Ga", 0.0098, 0.4972, 0.6143], ["Ga", 0.1623, 0.8285, 0.6139], ["Ga", 0.0024, 0.999, 0.6101], ["Ga", 0.166, 0.3264, 0.6094], ["Ga", 0.3357, 0.6683, 0.6102], ["Ga", 0.3352, 0.1671, 0.6111], ["Ga", 0.508, 0.5014, 0.6113], ["Ga", 0.6646, 0.8291, 0.612], ["Ga", 0.5038, 0.9966, 0.6117], ["Ga", 0.6652, 0.3281, 0.6115], ["Ga", 0.8373, 0.6676, 0.6122], ["Ga", 0.835, 0.169, 0.6138], ["N", 0.1666, 0.6659, 0.5973], ["N", 0.3333, 0.9964, 0.5998], ["N", 0.1693, 0.1631, 0.5956], ["N", 0.3363, 0.4983, 0.5987], ["N", 0.503, 0.8326, 0.5961], ["N", 0.5014, 0.3318, 0.5966], ["N", 0.6715, 0.6673, 0.5967], ["N", 0.8331, 0.9997, 0.5992], ["N", 0.6674, 0.1646, 0.5969], ["N", 0.838, 0.4973, 0.6006], ["N", 0.0017, 0.8315, 0.5967], ["N", 0.0012, 0.3316, 0.5972], ["Ga", 0.166, 0.6666, 0.5554], ["Ga", 0.333, 0.9988, 0.5561], ["Ga", 0.1671, 0.166, 0.5541], ["Ga", 0.3342, 0.5, 0.5554], ["Ga", 0.5008, 0.8337, 0.5546], ["Ga", 0.5002, 0.3331, 0.5548], ["Ga", 0.6676, 0.6672, 0.5549], ["Ga", 0.8328, 0.0003, 0.5559], ["Ga", 0.6669, 0.1663, 0.5552], ["Ga", 0.8345, 0.4997, 0.5564], ["Ga", 0.0005, 0.8328, 0.555], ["Ga", 0.9992, 0.3333, 0.5552], ["N", 0.0, 0.5, 0.5409], ["N", 0.1667, 0.8333, 0.5409], ["N", 0.0, 0.0, 0.5409], ["N", 0.1667, 0.3333, 0.5409], ["N", 0.3333, 0.6667, 0.5409], ["N", 0.3333, 0.1667, 0.5409], ["N", 0.5, 0.5, 0.5409], ["N", 0.6667, 0.8333, 0.5409], ["N", 0.5, 0.0, 0.5409], ["N", 0.6667, 0.3333, 0.5409], ["N", 0.8333, 0.6667, 0.5409], ["N", 0.8333, 0.1667, 0.5409], ["Ga", 0.0, 0.5, 0.4983], ["Ga", 0.1667, 0.8333, 0.4983], ["Ga", 0.0, 0.0, 0.4983], ["Ga", 0.1667, 0.3333, 0.4983], ["Ga", 0.3333, 0.6667, 0.4983], ["Ga", 0.3333, 0.1667, 0.4983], ["Ga", 0.5, 0.5, 0.4983], ["Ga", 0.6667, 0.8333, 0.4983], ["Ga", 0.5, 0.0, 0.4983], ["Ga", 0.6667, 0.3333, 0.4983], ["Ga", 0.8333, 0.6667, 0.4983], ["Ga", 0.8333, 0.1667, 0.4983], ["N", 0.1667, 0.6667, 0.4843], ["N", 0.3333, 1.0, 0.4843], ["N", 0.1667, 0.1667, 0.4843], ["N", 0.3333, 0.5, 0.4843], ["N", 0.5, 0.8333, 0.4843], ["N", 0.5, 0.3333, 0.4843], ["N", 0.6667, 0.6667, 0.4843], ["N", 0.8333, 1.0, 0.4843], ["N", 0.6667, 0.1667, 0.4843], ["N", 0.8333, 0.5, 0.4843], ["N", 0.0, 0.8333, 0.4843], ["N", 1.0, 0.3333, 0.4843], ["Ga", 0.1667, 0.6667, 0.4417], ["Ga", 0.3333, 1.0, 0.4417], ["Ga", 0.1667, 0.1667, 0.4417], ["Ga", 0.3333, 0.5, 0.4417], ["Ga", 0.5, 0.8333, 0.4417], ["Ga", 0.5, 0.3333, 0.4417], ["Ga", 0.6667, 0.6667, 0.4417], ["Ga", 0.8333, 1.0, 0.4417], ["Ga", 0.6667, 0.1667, 0.4417], ["Ga", 0.8333, 0.5, 0.4417], ["Ga", 0.0, 0.8333, 0.4417], ["Ga", 1.0, 0.3333, 0.4417], ["N", 0.0, 0.5, 0.4277], ["N", 0.1667, 0.8333, 0.4277], ["N", 0.0, 0.0, 0.4277], ["N", 0.1667, 0.3333, 0.4277], ["N", 0.3333, 0.6667, 0.4277], ["N", 0.3333, 0.1667, 0.4277], ["N", 0.5, 0.5, 0.4277], ["N", 0.6667, 0.8333, 0.4277], ["N", 0.5, 0.0, 0.4277], ["N", 0.6667, 0.3333, 0.4277], ["N", 0.8333, 0.6667, 0.4277], ["N", 0.8333, 0.1667, 0.4277], ["Ga", 0.0, 0.5, 0.3851], ["Ga", 0.1667, 0.8333, 0.3851], ["Ga", 0.0, 0.0, 0.3851], ["Ga", 0.1667, 0.3333, 0.3851], ["Ga", 0.3333, 0.6667, 0.3851], ["Ga", 0.3333, 0.1667, 0.3851], ["Ga", 0.5, 0.5, 0.3851], ["Ga", 0.6667, 0.8333, 0.3851], ["Ga", 0.5, 0.0, 0.3851], ["Ga", 0.6667, 0.3333, 0.3851], ["Ga", 0.8333, 0.6667, 0.3851], ["Ga", 0.8333, 0.1667, 0.3851], ["N", 0.1667, 0.6667, 0.3711], ["N", 0.3333, 1.0, 0.3711], ["N", 0.1667, 0.1667, 0.3711], ["N", 0.3333, 0.5, 0.3711], ["N", 0.5, 0.8333, 0.3711], ["N", 0.5, 0.3333, 0.3711], ["N", 0.6667, 0.6667, 0.3711], ["N", 0.8333, 1.0, 0.3711], ["N", 0.6667, 0.1667, 0.3711], ["N", 0.8333, 0.5, 0.3711], ["N", 0.0, 0.8333, 0.3711], ["N", 1.0, 0.3333, 0.3711], ["H", 0.3333, 1.0, 0.3489], ["H", 0.1667, 0.1667, 0.3489], ["H", 0.3333, 0.5, 0.3489], ["H", 0.5, 0.8333, 0.3489], ["H", 0.6667, 0.6667, 0.3489], ["H", 0.6667, 0.1667, 0.3489], ["H", 0.8333, 0.5, 0.3489], ["H", 0.0, 0.8333, 0.3489], ["H", 1.0, 0.3333, 0.3489], ["Ga", 0.9991, 0.5026, 0.0006], ["Ga", 0.168, 0.8318, 0.9989], ["Ga", 0.0024, 0.0028, 0.0002], ["Ga", 0.173, 0.3306, 0.9989], ["Ga", 0.3288, 0.6632, 0.0011], ["Ga", 0.3354, 0.1638, 0.9989], ["Ga", 0.5037, 0.5083, 0.998], ["Ga", 0.6704, 0.8341, 0.0034], ["Ga", 0.5023, 0.9933, 0.0025], ["Ga", 0.6678, 0.3315, 0.9993], ["Ga", 0.8259, 0.6595, 0.9996], ["Ga", 0.8275, 0.1611, 0.9984], ["N", 0.1653, 0.6676, 0.0152], ["N", 0.3344, 0.9987, 0.0136], ["N", 0.1729, 0.1667, 0.0146], ["N", 0.3334, 0.4985, 0.0144], ["N", 0.4975, 0.8257, 0.0156], ["N", 0.5003, 0.3356, 0.0113], ["N", 0.6664, 0.6659, 0.0158], ["N", 0.838, 0.0047, 0.0153], ["N", 0.6646, 0.1648, 0.0148], ["N", 0.8311, 0.496, 0.0151], ["N", 0.9985, 0.8301, 0.012], ["N", 0.001, 0.3313, 0.0108], ["Ga", 0.1666, 0.6671, 0.0569], ["Ga", 0.333, 1.0, 0.0563], ["Ga", 0.1679, 0.1671, 0.0565], ["Ga", 0.3338, 0.4997, 0.0563], ["Ga", 0.4993, 0.8317, 0.0574], ["Ga", 0.5002, 0.3343, 0.0552], ["Ga", 0.6664, 0.6657, 0.0571], ["Ga", 0.8346, 0.0015, 0.057], ["Ga", 0.6671, 0.1672, 0.0567], ["Ga", 0.8329, 0.4995, 0.0567], ["Ga", 0.9995, 0.8325, 0.0555], ["Ga", 0.0003, 0.3327, 0.0552], ["N", 0.0, 0.5, 0.0706], ["N", 0.1667, 0.8333, 0.0706], ["N", 0.0, 0.0, 0.0706], ["N", 0.1667, 0.3333, 0.0706], ["N", 0.3333, 0.6667, 0.0706], ["N", 0.3333, 0.1667, 0.0706], ["N", 0.5, 0.5, 0.0706], ["N", 0.6667, 0.8333, 0.0706], ["N", 0.5, 0.0, 0.0706], ["N", 0.6667, 0.3333, 0.0706], ["N", 0.8333, 0.6667, 0.0706], ["N", 0.8333, 0.1667, 0.0706], ["Ga", 0.0, 0.5, 0.1132], ["Ga", 0.1667, 0.8333, 0.1132], ["Ga", 0.0, 0.0, 0.1132], ["Ga", 0.1667, 0.3333, 0.1132], ["Ga", 0.3333, 0.6667, 0.1132], ["Ga", 0.3333, 0.1667, 0.1132], ["Ga", 0.5, 0.5, 0.1132], ["Ga", 0.6667, 0.8333, 0.1132], ["Ga", 0.5, 0.0, 0.1132], ["Ga", 0.6667, 0.3333, 0.1132], ["Ga", 0.8333, 0.6667, 0.1132], ["Ga", 0.8333, 0.1667, 0.1132], ["N", 0.1667, 0.6667, 0.1272], ["N", 0.3333, 1.0, 0.1272], ["N", 0.1667, 0.1667, 0.1272], ["N", 0.3333, 0.5, 0.1272], ["N", 0.5, 0.8333, 0.1272], ["N", 0.5, 0.3333, 0.1272], ["N", 0.6667, 0.6667, 0.1272], ["N", 0.8333, 1.0, 0.1272], ["N", 0.6667, 0.1667, 0.1272], ["N", 0.8333, 0.5, 0.1272], ["N", 0.0, 0.8333, 0.1272], ["N", 1.0, 0.3333, 0.1272], ["Ga", 0.1667, 0.6667, 0.1698], ["Ga", 0.3333, 1.0, 0.1698], ["Ga", 0.1667, 0.1667, 0.1698], ["Ga", 0.3333, 0.5, 0.1698], ["Ga", 0.5, 0.8333, 0.1698], ["Ga", 0.5, 0.3333, 0.1698], ["Ga", 0.6667, 0.6667, 0.1698], ["Ga", 0.8333, 1.0, 0.1698], ["Ga", 0.6667, 0.1667, 0.1698], ["Ga", 0.8333, 0.5, 0.1698], ["Ga", 0.0, 0.8333, 0.1698], ["Ga", 1.0, 0.3333, 0.1698], ["N", 0.0, 0.5, 0.1838], ["N", 0.1667, 0.8333, 0.1838], ["N", 0.0, 0.0, 0.1838], ["N", 0.1667, 0.3333, 0.1838], ["N", 0.3333, 0.6667, 0.1838], ["N", 0.3333, 0.1667, 0.1838], ["N", 0.5, 0.5, 0.1838], ["N", 0.6667, 0.8333, 0.1838], ["N", 0.5, 0.0, 0.1838], ["N", 0.6667, 0.3333, 0.1838], ["N", 0.8333, 0.6667, 0.1838], ["N", 0.8333, 0.1667, 0.1838], ["Ga", 0.0, 0.5, 0.2264], ["Ga", 0.1667, 0.8333, 0.2264], ["Ga", 0.0, 0.0, 0.2264], ["Ga", 0.1667, 0.3333, 0.2264], ["Ga", 0.3333, 0.6667, 0.2264], ["Ga", 0.3333, 0.1667, 0.2264], ["Ga", 0.5, 0.5, 0.2264], ["Ga", 0.6667, 0.8333, 0.2264], ["Ga", 0.5, 0.0, 0.2264], ["Ga", 0.6667, 0.3333, 0.2264], ["Ga", 0.8333, 0.6667, 0.2264], ["Ga", 0.8333, 0.1667, 0.2264], ["N", 0.1667, 0.6667, 0.2404], ["N", 0.3333, 1.0, 0.2404], ["N", 0.1667, 0.1667, 0.2404], ["N", 0.3333, 0.5, 0.2404], ["N", 0.5, 0.8333, 0.2404], ["N", 0.5, 0.3333, 0.2404], ["N", 0.6667, 0.6667, 0.2404], ["N", 0.8333, 1.0, 0.2404], ["N", 0.6667, 0.1667, 0.2404], ["N", 0.8333, 0.5, 0.2404], ["N", 0.0, 0.8333, 0.2404], ["N", 1.0, 0.3333, 0.2404], ["H", 0.3333, 1.0, 0.2626], ["H", 0.1667, 0.1667, 0.2626], ["H", 0.3333, 0.5, 0.2626], ["H", 0.5, 0.8333, 0.2626], ["H", 0.6667, 0.6667, 0.2626], ["H", 0.6667, 0.1667, 0.2626], ["H", 0.8333, 0.5, 0.2626], ["H", 0.0, 0.8333, 0.2626], ["H", 1.0, 0.3333, 0.2626], ["O", 0.2039, 0.8302, 0.9585], ["O", 0.6008, 0.6114, 0.7005], ["O", 0.025, 0.8515, 0.8879], ["O", 0.6731, 0.6386, 0.8085], ["Al", 0.1796, 0.8479, 0.8094], ["O", 0.8278, 0.2046, 0.6521], ["Al", 0.6666, 0.1631, 0.6668], ["O", 0.755, 0.5991, 0.9631], ["O", 0.2808, 0.0403, 0.8052], ["O", 0.2055, 0.2617, 0.6984], ["O", 0.1582, 0.8362, 0.8472], ["O", 0.0056, 0.7143, 0.797], ["Al", 0.3895, 0.7502, 0.8322], ["Al", 0.7744, 0.3523, 0.7771], ["O", 0.2705, 0.5427, 0.6995], ["Al", 0.2304, 0.7622, 0.7267], ["O", 0.3461, 0.7121, 0.6486], ["Al", 0.788, 0.2083, 0.8359], ["O", 0.8619, 0.3703, 0.9183], ["O", 0.0808, 0.5126, 0.6525], ["O", 0.4976, 0.5641, 0.9597], ["O", 0.6941, 0.3289, 0.9595], ["O", 0.0417, 0.0544, 0.9625], ["O", 0.931, 0.5022, 0.7537], ["Al", 0.3318, 0.5166, 0.9437], ["O", 0.8414, 0.8403, 0.6934], ["O", 0.9298, 0.1951, 0.8215], ["Al", 0.667, 0.6958, 0.9413], ["O", 0.4755, 0.3068, 0.7044], ["O", 0.6008, 0.1394, 0.7032], ["Al", 0.6639, 0.7766, 0.7903], ["Al", 0.9397, 0.9895, 0.9308], ["O", 0.4912, 0.8276, 0.8649], ["O", 0.6276, 0.3012, 0.7556], ["Al", 0.6258, 0.3009, 0.7189], ["Al", 0.7312, 0.2229, 0.9346], ["O", 0.3091, 0.6864, 0.7504], ["O", 0.5682, 0.9669, 0.7589], ["O", 0.3178, 0.815, 0.8038], ["O", 0.2698, 0.6176, 0.9623], ["O", 0.3391, 0.2016, 0.6512], ["O", 0.1153, 0.1574, 0.8004], ["O", 0.1824, 0.3384, 0.8585], ["O", 0.4977, 0.3377, 0.8427], ["O", 0.5913, 0.0695, 0.916], ["Al", 0.6947, 0.6895, 0.6703], ["Al", 0.1972, 0.6901, 0.6702], ["O", 0.8809, 0.3749, 0.8503], ["O", 0.6532, 0.7724, 0.7512], ["Al", 0.9338, 0.4762, 0.7152], ["O", 0.7223, 0.0773, 0.8636], ["O", 0.8237, 0.6177, 0.8578], ["O", 0.2588, 0.1472, 0.7471], ["O", 0.6227, 0.7848, 0.6511], ["Al", 0.8258, 0.5, 0.9433], ["Sn", 0.8256, 0.4523, 0.881], ["Al", 0.9467, 0.0402, 0.8166], ["O", 0.1417, 0.9865, 0.695], ["O", 0.5447, 0.9947, 0.6511], ["O", 0.558, 0.5011, 0.6495], ["O", 0.4999, 0.7534, 0.802], ["Al", 0.8349, 0.7256, 0.8922], ["Al", 0.2053, 0.9841, 0.73], ["O", 0.4866, 0.0769, 0.8498], ["O", 0.6271, 0.3407, 0.8951], ["Al", 0.2705, 0.1743, 0.7855], ["Al", 0.1504, 0.6566, 0.9426], ["Al", 0.7576, 0.8962, 0.7198], ["Al", 0.1745, 0.138, 0.6701], ["Al", 0.7323, 0.0809, 0.778], ["O", 0.2466, 0.6036, 0.8457], ["O", 0.0915, 0.115, 0.9118], ["O", 0.0898, 0.6353, 0.7039], ["Al", 0.065, 0.9389, 0.854], ["O", 0.867, 0.5981, 0.9112], ["O", 0.8765, 0.0555, 0.7361], ["O", 0.6979, 0.8488, 0.9648], ["O", 0.354, 0.8191, 0.695], ["O", 0.7542, 0.4672, 0.8042], ["Al", 0.3369, 0.308, 0.726], ["O", 0.7729, 0.4232, 0.7004], ["O", 0.6329, 0.6044, 0.9053], ["O", 0.039, 0.0001, 0.6488], ["O", 0.235, 0.341, 0.96], ["O", 0.4271, 0.4816, 0.7422], ["O", 0.3332, 0.9437, 0.8976], ["Al", 0.655, 0.9507, 0.9392], ["Al", 0.2752, 0.51, 0.8723], ["Al", 0.2883, 0.5212, 0.7372], ["O", 0.6105, 0.9013, 0.7028], ["O", 0.3472, 0.9513, 0.7358], ["O", 0.5632, 0.7855, 0.92], ["Al", 0.8198, 0.0025, 0.877], ["O", 0.0986, 0.8082, 0.7438], ["O", 0.1405, 0.6704, 0.906], ["Al", 0.1666, 0.1945, 0.8778], ["O", 0.8424, 0.8108, 0.927], ["O", 0.7781, 0.6311, 0.7512], ["O", 0.6154, 0.2802, 0.6507], ["O", 0.4968, 0.9528, 0.9634], ["Al", 0.3859, 0.1426, 0.8382], ["O", 0.4196, 0.332, 0.7914], ["O", 0.1536, 0.3555, 0.7492], ["O", 0.9699, 0.3349, 0.708], ["O", 0.1344, 0.2707, 0.6478], ["O", 0.7788, 0.9601, 0.7967], ["O", 0.1252, 0.7928, 0.6537], ["O", 0.2762, 0.5135, 0.9096], ["Al", 0.5099, 0.9728, 0.7205], ["Sn", 0.1304, 0.3574, 0.8132], ["Al", 0.5376, 0.0049, 0.8763], ["O", 0.8456, 0.7056, 0.6514], ["Al", 0.9757, 0.2383, 0.7395], ["O", 0.6963, 0.1859, 0.8034], ["Al", 0.503, 0.3377, 0.6661], ["O", 0.3326, 0.1373, 0.9564], ["O", 0.4578, 0.5617, 0.866], ["O", 0.8548, 0.2465, 0.7632], ["Al", 0.5007, 0.8302, 0.67], ["Al", 0.5785, 0.4378, 0.8086], ["O", 0.7716, 0.1264, 0.9602], ["O", 0.3303, 0.2905, 0.9045], ["Sn", 0.5095, 0.4202, 0.8835], ["O", 0.8169, 0.0298, 0.915], ["Al", 0.9921, 0.8524, 0.6721], ["Al", 0.8462, 0.6607, 0.8194], ["Sn", 0.1212, 0.3835, 0.6791], ["Al", 0.5684, 0.7279, 0.884], ["Al", 0.1622, 0.8078, 0.8851], ["Al", 0.9435, 0.6661, 0.7601], ["O", 0.2312, 0.1021, 0.858], ["O", 0.9474, 0.8756, 0.8236], ["O", 0.9859, 0.0596, 0.86], ["O", 0.991, 0.5544, 0.9625], ["Al", 0.4266, 0.8165, 0.7755], ["Sn", 0.3768, 0.9931, 0.938], ["Al", 0.2247, 0.2013, 0.938], ["Al", 0.6207, 0.6058, 0.7368], ["O", 0.747, 0.8207, 0.8724]]}, "structure_after_r2scan": {"lattice_angstrom": [[9.567, 5.524, 0.0], [-9.567, 5.524, 0.0], [0.0, 0.0, 45.884]], "sites_fractional": [["Ga", 0.0095, 0.4976, 0.6142], ["Ga", 0.1618, 0.8293, 0.6134], ["Ga", 0.0027, 0.9997, 0.6105], ["Ga", 0.1665, 0.3273, 0.6101], ["Ga", 0.3356, 0.6687, 0.6106], ["Ga", 0.3346, 0.1676, 0.6111], ["Ga", 0.508, 0.5019, 0.611], ["Ga", 0.6641, 0.8288, 0.612], ["Ga", 0.5038, 0.9973, 0.6114], ["Ga", 0.6656, 0.3288, 0.6112], ["Ga", 0.8369, 0.6687, 0.6124], ["Ga", 0.835, 0.1691, 0.6142], ["N", 0.1666, 0.6662, 0.5976], ["N", 0.3334, 0.9973, 0.5998], ["N", 0.169, 0.1643, 0.596], ["N", 0.336, 0.4989, 0.5989], ["N", 0.5023, 0.8326, 0.5964], ["N", 0.5014, 0.3319, 0.5966], ["N", 0.6716, 0.668, 0.5967], ["N", 0.8331, 1.0, 0.5996], ["N", 0.6684, 0.1651, 0.5971], ["N", 0.8384, 0.4985, 0.6007], ["N", 0.0015, 0.8327, 0.5969], ["N", 0.0015, 0.3318, 0.5978], ["Ga", 0.166, 0.6667, 0.5554], ["Ga", 0.333, 0.9991, 0.556], ["Ga", 0.1671, 0.1663, 0.5543], ["Ga", 0.3339, 0.5, 0.5554], ["Ga", 0.5007, 0.8336, 0.5546], ["Ga", 0.5002, 0.3331, 0.5547], ["Ga", 0.6678, 0.6674, 0.5549], ["Ga", 0.8328, 0.0004, 0.556], ["Ga", 0.6672, 0.1663, 0.5551], ["Ga", 0.8347, 0.5001, 0.5563], ["Ga", 0.0004, 0.8331, 0.555], ["Ga", 0.9993, 0.3332, 0.5554], ["N", 0.0, 0.5, 0.5409], ["N", 0.1667, 0.8333, 0.5409], ["N", 0.0, 0.0, 0.5409], ["N", 0.1667, 0.3333, 0.5409], ["N", 0.3333, 0.6667, 0.5409], ["N", 0.3333, 0.1667, 0.5409], ["N", 0.5, 0.5, 0.5409], ["N", 0.6667, 0.8333, 0.5409], ["N", 0.5, 0.0, 0.5409], ["N", 0.6667, 0.3333, 0.5409], ["N", 0.8333, 0.6667, 0.5409], ["N", 0.8333, 0.1667, 0.5409], ["Ga", 0.0, 0.5, 0.4983], ["Ga", 0.1667, 0.8333, 0.4983], ["Ga", 0.0, 0.0, 0.4983], ["Ga", 0.1667, 0.3333, 0.4983], ["Ga", 0.3333, 0.6667, 0.4983], ["Ga", 0.3333, 0.1667, 0.4983], ["Ga", 0.5, 0.5, 0.4983], ["Ga", 0.6667, 0.8333, 0.4983], ["Ga", 0.5, 0.0, 0.4983], ["Ga", 0.6667, 0.3333, 0.4983], ["Ga", 0.8333, 0.6667, 0.4983], ["Ga", 0.8333, 0.1667, 0.4983], ["N", 0.1667, 0.6667, 0.4843], ["N", 0.3333, 1.0, 0.4843], ["N", 0.1667, 0.1667, 0.4843], ["N", 0.3333, 0.5, 0.4843], ["N", 0.5, 0.8333, 0.4843], ["N", 0.5, 0.3333, 0.4843], ["N", 0.6667, 0.6667, 0.4843], ["N", 0.8333, 1.0, 0.4843], ["N", 0.6667, 0.1667, 0.4843], ["N", 0.8333, 0.5, 0.4843], ["N", 0.0, 0.8333, 0.4843], ["N", 1.0, 0.3333, 0.4843], ["Ga", 0.1667, 0.6667, 0.4417], ["Ga", 0.3333, 1.0, 0.4417], ["Ga", 0.1667, 0.1667, 0.4417], ["Ga", 0.3333, 0.5, 0.4417], ["Ga", 0.5, 0.8333, 0.4417], ["Ga", 0.5, 0.3333, 0.4417], ["Ga", 0.6667, 0.6667, 0.4417], ["Ga", 0.8333, 1.0, 0.4417], ["Ga", 0.6667, 0.1667, 0.4417], ["Ga", 0.8333, 0.5, 0.4417], ["Ga", 0.0, 0.8333, 0.4417], ["Ga", 1.0, 0.3333, 0.4417], ["N", 0.0, 0.5, 0.4277], ["N", 0.1667, 0.8333, 0.4277], ["N", 0.0, 0.0, 0.4277], ["N", 0.1667, 0.3333, 0.4277], ["N", 0.3333, 0.6667, 0.4277], ["N", 0.3333, 0.1667, 0.4277], ["N", 0.5, 0.5, 0.4277], ["N", 0.6667, 0.8333, 0.4277], ["N", 0.5, 0.0, 0.4277], ["N", 0.6667, 0.3333, 0.4277], ["N", 0.8333, 0.6667, 0.4277], ["N", 0.8333, 0.1667, 0.4277], ["Ga", 0.0, 0.5, 0.3851], ["Ga", 0.1667, 0.8333, 0.3851], ["Ga", 0.0, 0.0, 0.3851], ["Ga", 0.1667, 0.3333, 0.3851], ["Ga", 0.3333, 0.6667, 0.3851], ["Ga", 0.3333, 0.1667, 0.3851], ["Ga", 0.5, 0.5, 0.3851], ["Ga", 0.6667, 0.8333, 0.3851], ["Ga", 0.5, 0.0, 0.3851], ["Ga", 0.6667, 0.3333, 0.3851], ["Ga", 0.8333, 0.6667, 0.3851], ["Ga", 0.8333, 0.1667, 0.3851], ["N", 0.1667, 0.6667, 0.3711], ["N", 0.3333, 1.0, 0.3711], ["N", 0.1667, 0.1667, 0.3711], ["N", 0.3333, 0.5, 0.3711], ["N", 0.5, 0.8333, 0.3711], ["N", 0.5, 0.3333, 0.3711], ["N", 0.6667, 0.6667, 0.3711], ["N", 0.8333, 1.0, 0.3711], ["N", 0.6667, 0.1667, 0.3711], ["N", 0.8333, 0.5, 0.3711], ["N", 0.0, 0.8333, 0.3711], ["N", 1.0, 0.3333, 0.3711], ["H", 0.3333, 1.0, 0.3489], ["H", 0.1667, 0.1667, 0.3489], ["H", 0.3333, 0.5, 0.3489], ["H", 0.5, 0.8333, 0.3489], ["H", 0.6667, 0.6667, 0.3489], ["H", 0.6667, 0.1667, 0.3489], ["H", 0.8333, 0.5, 0.3489], ["H", 0.0, 0.8333, 0.3489], ["H", 1.0, 0.3333, 0.3489], ["Ga", 0.9975, 0.5047, 0.0007], ["Ga", 0.167, 0.8335, 0.9986], ["Ga", 0.0012, 0.0044, 0.0003], ["Ga", 0.1693, 0.3326, 0.9981], ["Ga", 0.3268, 0.6639, 0.9995], ["Ga", 0.3334, 0.1654, 0.9993], ["Ga", 0.4983, 0.5069, 0.9985], ["Ga", 0.6636, 0.8336, 0.001], ["Ga", 0.4997, 0.9943, 0.0024], ["Ga", 0.666, 0.3332, 0.0004], ["Ga", 0.8252, 0.6611, 0.0012], ["Ga", 0.8243, 0.1622, 0.9983], ["N", 0.1654, 0.6691, 0.0145], ["N", 0.3324, 0.0001, 0.0135], ["N", 0.1707, 0.1695, 0.0141], ["N", 0.3294, 0.4993, 0.0138], ["N", 0.4945, 0.8259, 0.015], ["N", 0.498, 0.3366, 0.0117], ["N", 0.6629, 0.6679, 0.0151], ["N", 0.8325, 0.0016, 0.0138], ["N", 0.6623, 0.1655, 0.0149], ["N", 0.8304, 0.4978, 0.0155], ["N", 0.9982, 0.8322, 0.012], ["N", 0.9983, 0.3322, 0.0105], ["Ga", 0.1671, 0.6674, 0.0567], ["Ga", 0.3329, 0.0001, 0.0564], ["Ga", 0.1678, 0.1678, 0.0565], ["Ga", 0.3329, 0.5001, 0.0561], ["Ga", 0.499, 0.8314, 0.0571], ["Ga", 0.4997, 0.3343, 0.0557], ["Ga", 0.6657, 0.6667, 0.0569], ["Ga", 0.8331, 0.0004, 0.0563], ["Ga", 0.6666, 0.1669, 0.0569], ["Ga", 0.8329, 0.4996, 0.0572], ["Ga", 1.0, 0.833, 0.0558], ["Ga", 0.9999, 0.3328, 0.0553], ["N", 0.0, 0.5, 0.0706], ["N", 0.1667, 0.8333, 0.0706], ["N", 0.0, 0.0, 0.0706], ["N", 0.1667, 0.3333, 0.0706], ["N", 0.3333, 0.6667, 0.0706], ["N", 0.3333, 0.1667, 0.0706], ["N", 0.5, 0.5, 0.0706], ["N", 0.6667, 0.8333, 0.0706], ["N", 0.5, 0.0, 0.0706], ["N", 0.6667, 0.3333, 0.0706], ["N", 0.8333, 0.6667, 0.0706], ["N", 0.8333, 0.1667, 0.0706], ["Ga", 0.0, 0.5, 0.1132], ["Ga", 0.1667, 0.8333, 0.1132], ["Ga", 0.0, 0.0, 0.1132], ["Ga", 0.1667, 0.3333, 0.1132], ["Ga", 0.3333, 0.6667, 0.1132], ["Ga", 0.3333, 0.1667, 0.1132], ["Ga", 0.5, 0.5, 0.1132], ["Ga", 0.6667, 0.8333, 0.1132], ["Ga", 0.5, 0.0, 0.1132], ["Ga", 0.6667, 0.3333, 0.1132], ["Ga", 0.8333, 0.6667, 0.1132], ["Ga", 0.8333, 0.1667, 0.1132], ["N", 0.1667, 0.6667, 0.1272], ["N", 0.3333, 1.0, 0.1272], ["N", 0.1667, 0.1667, 0.1272], ["N", 0.3333, 0.5, 0.1272], ["N", 0.5, 0.8333, 0.1272], ["N", 0.5, 0.3333, 0.1272], ["N", 0.6667, 0.6667, 0.1272], ["N", 0.8333, 1.0, 0.1272], ["N", 0.6667, 0.1667, 0.1272], ["N", 0.8333, 0.5, 0.1272], ["N", 0.0, 0.8333, 0.1272], ["N", 1.0, 0.3333, 0.1272], ["Ga", 0.1667, 0.6667, 0.1698], ["Ga", 0.3333, 1.0, 0.1698], ["Ga", 0.1667, 0.1667, 0.1698], ["Ga", 0.3333, 0.5, 0.1698], ["Ga", 0.5, 0.8333, 0.1698], ["Ga", 0.5, 0.3333, 0.1698], ["Ga", 0.6667, 0.6667, 0.1698], ["Ga", 0.8333, 1.0, 0.1698], ["Ga", 0.6667, 0.1667, 0.1698], ["Ga", 0.8333, 0.5, 0.1698], ["Ga", 0.0, 0.8333, 0.1698], ["Ga", 1.0, 0.3333, 0.1698], ["N", 0.0, 0.5, 0.1838], ["N", 0.1667, 0.8333, 0.1838], ["N", 0.0, 0.0, 0.1838], ["N", 0.1667, 0.3333, 0.1838], ["N", 0.3333, 0.6667, 0.1838], ["N", 0.3333, 0.1667, 0.1838], ["N", 0.5, 0.5, 0.1838], ["N", 0.6667, 0.8333, 0.1838], ["N", 0.5, 0.0, 0.1838], ["N", 0.6667, 0.3333, 0.1838], ["N", 0.8333, 0.6667, 0.1838], ["N", 0.8333, 0.1667, 0.1838], ["Ga", 0.0, 0.5, 0.2264], ["Ga", 0.1667, 0.8333, 0.2264], ["Ga", 0.0, 0.0, 0.2264], ["Ga", 0.1667, 0.3333, 0.2264], ["Ga", 0.3333, 0.6667, 0.2264], ["Ga", 0.3333, 0.1667, 0.2264], ["Ga", 0.5, 0.5, 0.2264], ["Ga", 0.6667, 0.8333, 0.2264], ["Ga", 0.5, 0.0, 0.2264], ["Ga", 0.6667, 0.3333, 0.2264], ["Ga", 0.8333, 0.6667, 0.2264], ["Ga", 0.8333, 0.1667, 0.2264], ["N", 0.1667, 0.6667, 0.2404], ["N", 0.3333, 1.0, 0.2404], ["N", 0.1667, 0.1667, 0.2404], ["N", 0.3333, 0.5, 0.2404], ["N", 0.5, 0.8333, 0.2404], ["N", 0.5, 0.3333, 0.2404], ["N", 0.6667, 0.6667, 0.2404], ["N", 0.8333, 1.0, 0.2404], ["N", 0.6667, 0.1667, 0.2404], ["N", 0.8333, 0.5, 0.2404], ["N", 0.0, 0.8333, 0.2404], ["N", 1.0, 0.3333, 0.2404], ["H", 0.3333, 1.0, 0.2626], ["H", 0.1667, 0.1667, 0.2626], ["H", 0.3333, 0.5, 0.2626], ["H", 0.5, 0.8333, 0.2626], ["H", 0.6667, 0.6667, 0.2626], ["H", 0.6667, 0.1667, 0.2626], ["H", 0.8333, 0.5, 0.2626], ["H", 0.0, 0.8333, 0.2626], ["H", 1.0, 0.3333, 0.2626], ["O", 0.2012, 0.8348, 0.9579], ["O", 0.5963, 0.6022, 0.7006], ["O", 0.0085, 0.8467, 0.8877], ["O", 0.6522, 0.6422, 0.8084], ["Al", 0.1619, 0.8429, 0.8097], ["O", 0.828, 0.2025, 0.6532], ["Al", 0.6645, 0.1619, 0.6669], ["O", 0.7574, 0.6036, 0.9641], ["O", 0.2776, 0.0398, 0.806], ["O", 0.2024, 0.2611, 0.7011], ["O", 0.1404, 0.8259, 0.8474], ["O", 0.9878, 0.7102, 0.798], ["Al", 0.3673, 0.7259, 0.8251], ["Al", 0.7541, 0.3547, 0.7784], ["O", 0.2617, 0.5314, 0.7038], ["Al", 0.2228, 0.7597, 0.7263], ["O", 0.3422, 0.709, 0.6495], ["Al", 0.7881, 0.2103, 0.8371], ["O", 0.8556, 0.3767, 0.9189], ["O", 0.0779, 0.512, 0.6536], ["O", 0.4898, 0.5543, 0.9593], ["O", 0.6926, 0.3372, 0.9606], ["O", 0.0359, 0.0543, 0.962], ["O", 0.9193, 0.5026, 0.7553], ["Al", 0.3285, 0.5149, 0.9409], ["O", 0.8385, 0.8412, 0.6941], ["O", 0.9404, 0.2153, 0.8196], ["Al", 0.6686, 0.681, 0.9439], ["O", 0.4769, 0.3058, 0.7034], ["O", 0.5955, 0.1384, 0.7033], ["Al", 0.6541, 0.7836, 0.7888], ["Al", 0.93, 0.9892, 0.9308], ["O", 0.4419, 0.7788, 0.8595], ["O", 0.6069, 0.3002, 0.7562], ["Al", 0.6231, 0.2989, 0.7193], ["Al", 0.7251, 0.231, 0.9358], ["O", 0.2988, 0.6856, 0.7505], ["O", 0.5624, 0.9736, 0.7586], ["O", 0.2946, 0.8052, 0.8023], ["O", 0.2701, 0.6204, 0.9594], ["O", 0.3382, 0.203, 0.6516], ["O", 0.1006, 0.1432, 0.7992], ["O", 0.1846, 0.328, 0.8562], ["O", 0.4816, 0.3174, 0.8425], ["O", 0.5816, 0.0895, 0.9176], ["Al", 0.6906, 0.6875, 0.6707], ["Al", 0.1916, 0.6925, 0.6697], ["O", 0.8762, 0.3749, 0.8524], ["O", 0.6556, 0.7811, 0.7499], ["Al", 0.9317, 0.4781, 0.717], ["O", 0.7074, 0.0629, 0.8617], ["O", 0.8027, 0.6139, 0.8578], ["O", 0.2679, 0.1536, 0.7484], ["O", 0.6202, 0.7839, 0.6514], ["Al", 0.826, 0.5041, 0.9438], ["Sn", 0.8161, 0.4551, 0.8814], ["Al", 0.9319, 0.0401, 0.8171], ["O", 0.1424, 0.9887, 0.6961], ["O", 0.5427, 0.9942, 0.6511], ["O", 0.5582, 0.502, 0.6493], ["O", 0.4859, 0.756, 0.7967], ["Al", 0.819, 0.7262, 0.8919], ["Al", 0.2033, 0.9852, 0.7313], ["O", 0.4635, 0.0447, 0.8526], ["O", 0.6179, 0.3434, 0.8952], ["Al", 0.2645, 0.1717, 0.7867], ["Al", 0.1475, 0.663, 0.9421], ["Al", 0.7617, 0.9067, 0.7197], ["Al", 0.1753, 0.1416, 0.6711], ["Al", 0.7127, 0.0848, 0.7801], ["O", 0.2411, 0.545, 0.8301], ["O", 0.0815, 0.1092, 0.9114], ["O", 0.0834, 0.6356, 0.7039], ["Al", 0.0467, 0.9306, 0.8537], ["O", 0.8418, 0.5957, 0.9115], ["O", 0.8872, 0.0636, 0.736], ["O", 0.6617, 0.832, 0.9608], ["O", 0.3501, 0.82, 0.6954], ["O", 0.7232, 0.4641, 0.8049], ["Al", 0.3469, 0.3101, 0.725], ["O", 0.7724, 0.4178, 0.7014], ["O", 0.6028, 0.6101, 0.9072], ["O", 0.0396, 0.0046, 0.6497], ["O", 0.2205, 0.3423, 0.9576], ["O", 0.4198, 0.4767, 0.7438], ["O", 0.3192, 0.9268, 0.8992], ["Al", 0.6439, 0.96, 0.9376], ["Al", 0.2843, 0.5042, 0.8668], ["Al", 0.2815, 0.5194, 0.7412], ["O", 0.6098, 0.9046, 0.7026], ["O", 0.342, 0.9447, 0.7379], ["O", 0.5437, 0.8479, 0.9077], ["Al", 0.8044, 0.9954, 0.8776], ["O", 0.0921, 0.8091, 0.7446], ["O", 0.1171, 0.6583, 0.9052], ["Al", 0.1578, 0.1859, 0.8779], ["O", 0.8312, 0.8102, 0.9273], ["O", 0.7698, 0.6317, 0.7526], ["O", 0.6161, 0.2802, 0.6506], ["O", 0.4903, 0.9516, 0.9632], ["Al", 0.376, 0.1235, 0.8412], ["O", 0.3639, 0.3506, 0.7981], ["O", 0.1372, 0.3735, 0.7634], ["O", 0.9791, 0.3433, 0.7123], ["O", 0.1406, 0.2773, 0.6493], ["O", 0.7653, 0.9672, 0.7977], ["O", 0.1234, 0.7959, 0.6535], ["O", 0.3097, 0.5396, 0.9042], ["Al", 0.5044, 0.9709, 0.7196], ["Sn", 0.1511, 0.3443, 0.8105], ["Al", 0.5103, 0.9618, 0.8785], ["O", 0.8442, 0.7098, 0.6516], ["Al", 0.9641, 0.2406, 0.7436], ["O", 0.6882, 0.1923, 0.8059], ["Al", 0.5042, 0.3384, 0.6652], ["O", 0.326, 0.141, 0.9565], ["O", 0.4637, 0.5514, 0.8605], ["O", 0.8286, 0.2424, 0.7626], ["Al", 0.4994, 0.8304, 0.6698], ["Al", 0.549, 0.4424, 0.8116], ["O", 0.7654, 0.129, 0.96], ["O", 0.3179, 0.2864, 0.904], ["Sn", 0.4984, 0.4148, 0.8835], ["O", 0.8115, 0.0333, 0.9151], ["Al", 0.9895, 0.8555, 0.6726], ["Al", 0.8233, 0.6569, 0.819], ["Sn", 0.1169, 0.3839, 0.6804], ["Al", 0.5457, 0.7181, 0.8832], ["Al", 0.147, 0.8043, 0.8859], ["Al", 0.9353, 0.6685, 0.7607], ["O", 0.216, 0.0879, 0.8585], ["O", 0.9302, 0.8733, 0.8233], ["O", 0.9712, 0.0571, 0.8594], ["O", 0.9905, 0.5596, 0.9625], ["Al", 0.41, 0.8301, 0.773], ["Sn", 0.3783, 0.0028, 0.9378], ["Al", 0.2102, 0.1954, 0.9385], ["Al", 0.6183, 0.6113, 0.7368], ["O", 0.7302, 0.8142, 0.8728]]}, "definitions": "The barrier for holes is the channel's valence edge less the insulator's, and that for electrons is the insulator's conduction edge less the channel's. By our own rule, the glass's valence edge passes over one filled level for every 20 anions, which in oxides usually puts it 0.2 to 0.7 eV under the highest, and with nitrogen can put it further. Its conduction edge passes over up to as many empty levels that are spread over fewer than ten atoms.", "run_times": ["r²SCAN and HSE06 on the channel's crystal (4 atoms): 11 s on 16 vCPUs (Intel Xeon).", "melt, quench and vibrations of the glass with PET-MAD, 6 runs (125 atoms): 1,728 to 5,541 s each on 4 vCPUs (AMD EPYC, Intel Xeon).", "r²SCAN relaxation of the glass in the DFT code, 6 runs (125 atoms): 141 to 239 s each on 16 vCPUs (AMD EPYC).", "levels of the glass in the DFT code, once with HSE06 and twice with dielectric-dependent PBE0, 6 runs (125 atoms): 172 to 336 s each on 16 vCPUs (AMD EPYC, Intel Xeon).", "melt and quench of the insulator on the channel with PET-MAD, 10 runs (307 atoms): 1,553 to 4,521 s each on 16 vCPUs (AMD EPYC).", "r²SCAN relaxation of the stack in the DFT code, 10 runs (397 atoms): 429 to 1,533 s each on 16 vCPUs (AMD EPYC, Intel Xeon)."]}